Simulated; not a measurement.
{"formula": "AgC2N5", "space_group": "P2_1/c", "property": "refractive index and optical absorption", "method": {"name": "r²SCAN by independent particles, moved to HSE06's gap, without excitons, local fields, phonons or spin–orbit coupling", "program": "dft", "known_error": "In our tests on 54 crystals with direct gaps over 1.2 eV, it missed the refractive index measured below the gap by 3% on average, while Abbe numbers were about a quarter too high, and absorption near the edge was often only half the measured."}, "notes": ["Local fields, which are strong in a molecule or a molecular ion, would lower the index most along its bonds, and can halve the birefringence.", "Coordinates of k are in the reciprocal axes of the conventional cell.", "The remaining notes are on the crystal's structure and ground state.", "The gap in r²SCAN is typically 20 to 30% too narrow, by our tests."], "caution": "The crystal's structure or ground state is in some doubt; see the notes after the results.", "values": {"refractive_index_at_long_wavelengths": 1.88, "electronic_permittivity": 3.55, "refractive_index_at_589_nm": 1.93, "refractive_index_at_589_nm_by_polarisation": {"nearly perpendicular to the ab plane": 1.67, "along b": 1.85, "at 5° from a": 2.23}, "birefringence_at_long_wavelengths": 0.519, "birefringence_at_589_nm": 0.566, "abbe_number": 27, "onset_of_direct_absorption_at_1_per_μm_eV": 4.41, "onset_above_band_gap_eV": 0.03, "onset_of_direct_absorption_at_10_per_μm_eV": 4.56, "direct_absorption_at_589_nm_per_μm": 0, "efficiency_of_an_ideal_solar_cell_0.5_μm_thick_by_direct_absorption_percent": 0.0}, "structure": {"cell": {"a": 7.888, "b": 7.632, "c": 9.709, "beta": 135.05}, "sites": [["Ag", "4e", 0.1037, 0.0438, 0.3641], ["C", "4e", 0.3767, 0.6837, 0.6521], ["C", "4e", 0.4588, 0.1835, 0.8642], ["N", "4e", 0.1072, 0.738, 0.1358], ["N", "4e", 0.1909, 0.607, 0.723], ["N", "4e", 0.2208, 0.6866, 0.089], ["N", "4e", 0.3605, 0.5545, 0.7356], ["N", "4e", 0.324, 0.1806, 0.8773]], "relaxed_in": "r²SCAN", "starting_structure": "a calculated one from the Materials Cloud three-dimensional crystals database, as copied in the data set Massive Atomic Diversity"}, "ground_state": {"method": "r²SCAN", "program": "dft", "energy_above_hull_meV_per_atom": 481, "magnetic_order": "none"}, "notes_on_the_results": {"notes": ["Every transition is moved up by 1.31 eV, which makes the least direct gap 4.41 eV, as in HSE06. The band gap in HSE06 is 4.38 eV, and without phonons nothing is absorbed between the two.", "The transition across r²SCAN's least direct gap, at a point near k = (0, 0.4, 0), is weak: its Kane energy 2|p|²/m is 0.11 eV, as a mean over polarisations. Several states lie at each end, and the Kane energy is summed over those at one end. The first transition at that point whose mean Kane energy is 1 eV or more lies 1.39 eV higher.", "The polarisations' onsets lie close together: their spread, from where one reaches 1 per μm to where all do, is 0.06 eV.", "Up to 11 eV, the mean ε₂, smoothed by 0.1 eV, has 5 peaks, of which the lowest in energy and the most prominent are 1.3 at 4.8 eV, 4.6 at 6.2 eV, 4.8 at 6.8 eV and 3.1 at 9.2 eV.", "The onsets share the error of HSE06's gap. In our tests on crystals other than halides to which it gave 4 to 6 eV, HSE06 missed 14 measured band gaps by 0.4 eV on average, nearly always too narrow, and 28 edges of absorption by as much, either way.", "The remaining notes are on the crystal's structure and ground state.", "The crystal's relaxation moved far from the starting structure."]}, "run_times": {"this_property": ["HSE06 single point with band energies (32 atoms, 12 k-points, bands at 10 k-points): 25 s on 16 vCPUs (AMD EPYC).", "r²SCAN single point with independent-particle optics (32 atoms, 40 k-points, 195 bands, k·p interpolation between the k-points): 32 s on 16 vCPUs (AMD EPYC).", "r²SCAN single point with independent-particle optics (32 atoms, 40 k-points, 1 k-point for the optics, 49 empty bands): 12 s on 16 vCPUs (AMD EPYC).", "Together these used 18 vCPU-minutes."]}}